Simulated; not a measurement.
{"formula": "Nb3Mn2Ga3", "space_group": "Immm", "property": "Bader charges", "method": {"name": "r²SCAN, with Bader's analysis of the density", "program": "our DFT code", "known_error": "In our tests on over 100 crystals, our DFT code's and VASP's mean charges of an element differed by 0.01 e in the median, and by about 0.3 e at most, in perchlorates, where our DFT code's match a calculation with all the electrons."}, "notes": ["A Bader charge is not an oxidation state: in a salt it's usually smaller, and in an alloy it also counts how the atoms share the space.", "Our own script averages the atoms' charges, and gives any maximum of the density on a bond between two like atoms of a non-metal or metalloid to those atoms.", "Electrons between the atoms, as in an electride, count as an atom's unless the density has a maximum there.", "The remaining notes are on the crystal's structure and ground state.", "r²SCAN can give a metal moments that are too large, or that the real one lacks, and can choose the wrong order."], "values": {"mean_charges_e": {"Nb": 0.52, "Mn": 0.11, "Ga": -0.6}, "mean_basin_volumes_Å3": {"Nb": 16.3, "Mn": 13.5, "Ga": 16.8}}, "structure": {"cell": {"a": 3.998, "b": 3.871, "c": 16.321}, "sites": [["Nb", "2a", 0, 0, 0], ["Nb", "4j", 0.5, 0, 0.3715], ["Mn", "4i", 0, 0, 0.2506], ["Ga", "2c", 0.5, 0.5, 0], ["Ga", "4j", 0.5, 0, 0.1341]], "relaxed_in": "r²SCAN", "starting_structure": "a calculated one from the Alexandria database"}, "ground_state": {"method": "r²SCAN", "program": "our DFT code", "energy_above_hull_meV_per_atom": 120, "magnetic_order": "antiferromagnetic"}, "run_times": {"this_property": ["Our DFT code, r²SCAN single point with Bader charges (16 atoms, 360 k-points, spin-polarised): 69 s on 16 vCPUs (Intel Xeon)."]}}